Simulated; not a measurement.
{"title": "Next cycle's ligand exchange, on β-Si₃N₄(0001) with 6.0 NH₂ and 6.0 NH per nm²: first HfCl₄ binds at N–H and loses Cl as HCl; then NH₃ replaces the grafted group's Cl with NH₂, releasing HCl (three times); and in this step Si₂Cl₆ binds at the grafted group's N–H and loses Cl as HCl", "sort": "next cycle's ligand exchange", "process": "Steps of this sort occur in a precursor's half-cycle of atomic layer deposition. These molecules and this surface are one of many combinations that were calculated for comparison, and need not be a working process.", "equation": "Hf–N–H* + Si₂Cl₆ → Hf–N–Si(SiCl₃)Cl₂* + HCl", "notation": "A star marks what is bound to the surface. The atoms before a grafted atom count the surface's hydrogens that its ligands have taken, and it may be bonded to more. SiCl₃ is trichlorosilyl.", "surface": "β-Si₃N₄(0001) with 6.0 NH₂ and 6.0 NH per nm², carrying the product of N–H* + HfCl₄ → N–HfCl₃* + HCl, and then of N–HfCl₃* + NH₃ → N–HfCl₂(NH₂)* + HCl, and then of N–HfCl₂(NH₂)* + NH₃ → N–HfCl(NH₂)₂* + HCl, and then of N–HfCl(NH₂)₂* + NH₃ → N–Hf(NH₂)₃* + HCl. Its Hf atom is bonded to one N and two NH₂ of the face's own", "molecules": ["HfCl₄, hafnium tetrachloride", "NH₃, ammonia", "Si₂Cl₆, hexachlorodisilane (HCDS)", "HCl, hydrogen chloride"], "series": [{"series": "on β-Si₃N₄(0001) with 6.0 NH₂ and 6.0 NH per nm²: first HfCl₄ binds at N–H and loses Cl as HCl; then NH₃ replaces the grafted group's Cl with NH₂, releasing HCl (three times); and in this step a precursor of Si binds at the grafted group's N–H and loses Cl as HCl", "what_changes": "the rest of the precursor", "here": "Si₂Cl₆"}, {"series": "on β-Si₃N₄(0001) with 6.0 NH₂ and 6.0 NH per nm², at a grafted M–NH₂: Si₂Cl₆ binds at N–H and loses Cl as HCl", "what_changes": "the hydroxide or amide that is grafted beneath", "here": "Hf(NH₂)₃"}], "method": {"slab": "The slab was cut from the bulk crystal, with five atomic planes. Its lowest layers are held at the bulk's places, and their cut bonds are capped with H. Its top was annealed with the learned potential PET-MAD-S 1.6, and r²SCAN+rVV10 then chose among several forms. The cell has r²SCAN+rVV10's own lattice constants. The crystal's own narrow channels run straight through the slab, to its held back. For this record DFT relaxed all but the 60 held atoms of the slab's 168 (HfSi₄₅N₇₂H₅₀), in a periodic cell of 13.16 by 13.16 Å at 120° (1.50 nm²) that is 27.5 Å high.", "dft": "Plane-wave PAW DFT in our DFT code, with a cutoff of 510 eV (around which the plane waves fade out), the Γ point alone, Gaussian smearing of 0.01 eV and a dipole correction. Each gas is one molecule in a box, at the same cutoff. Structures were converged on r²SCAN+rVV10's own forces, to 0.03 eV/Å unless a doubt says otherwise, by our optimiser, in which a learned potential only chooses the next point. Each energy is then a single point with a search for lower electronic states, magnetic ones included. The values in HSE06-D3(BJ), rev-vdW-DF2, RPBE and ωB97M-V are such single points on r²SCAN+rVV10's structures, and not those methods' own minima or saddles. RPBE has no dispersion term, so can put a state that dispersion binds, as it does a large adsorbed molecule, far too high.", "search": "Paths were searched with the potential PET-MAD (PET-MAD-S 1.6, learned from r²SCAN without spin), with D3(BJ) added. From 22 choices of reacting atoms it relaxed 224 poses with the bonds half made, tried to climb from 37 of them to saddles, and drove the bonds from 20 other starts, and found 20 paths, repeats included. The choices were of these sorts: at an NH₂ bonded to one Hf, with that group's own hydrogen; at an NH₂ bonded to one Hf, with the proton brought to an NH₂ bonded to one Hf; at an NH₂ bonded to one Hf, with the proton brought to an NH bonded to two Si; at an NH₂ bonded to one Hf, with the proton brought to an NH₂ bonded to one Si. A second learned potential made 170 further searches for saddles and relaxed 200 poses of the adsorbed gas. 8 of the lowest paths were then tried in DFT. The record gives one that runs downhill from the gas if there is one, and otherwise the lowest, preferring those without side reactions. Each saddle has a negative curvature in DFT, and was followed down on both sides. A lower path, or another reaction altogether, may exist. Any barrier between the gas and the path's start wasn't searched for in DFT.", "zero_point_terms": "They are harmonic, from the vibrations of 16 atoms at and around the reacting bonds, with all the others held. Each is for r²SCAN+rVV10's own states, and needn't suit a method whose value is between others.", "warnings": "The optimiser's points go through the program's interface for dynamics, which can warn of a trajectory's energy whenever the search jumps to an unrelated structure. A real change of electronic state at a given structure shows against its single point, and is then listed as a doubt."}, "known_errors": ["This sort of step missed our check against measurements. Against 4 measured apparent activation energies, of silanes with silica's OH and of water with Al–CH₃, with zero-point terms added, r²SCAN+rVV10 was off by 0.27 eV on average (31% of their mean size), and too low in 2. On the same structures the error was 0.26 eV (30%) in HSE06-D3(BJ), 0.28 eV (33%) in rev-vdW-DF2, 0.48 eV (56%) in RPBE. Of 5 differences over 0.3 eV between those cases, r²SCAN+rVV10 had the right sign in 3, and was off by 0.45 eV (55%) on average. One reference was measured in supercritical CO₂, and one is our slope through two measured rates. No barrier of a metal precursor, or on a nitride, was checked. As a rough test of energies, one molecule's ligand exchanges in r²SCAN+rVV10 released this share of a whole cycle's measured heat, which includes the film's condensation: 72% for Al₂O₃.", "In 97 random steps of this kind, searched with one potential, a second search with twice the tries found a path more than 0.1 eV lower, or one with no barrier, in 16, where barriers averaged 0.9 eV. Three slower ones hadn't ended, and neither search can find a mechanism that wasn't among its routes.", "On our structures, mostly of non-metals, VASP's single points repeated 133 of r²SCAN+rVV10's barriers to 0.008 eV on average (1% of their mean size), and 159 reaction energies to 0.012 eV (1%). A finer k-mesh moved such values by under 0.01 eV on average (under 1%), and by 0.17 eV at most.", "Energies are electronic ones, extrapolated to no smearing, with no zero-point, thermal or entropy terms and no spin–orbit coupling. They hold for this slab and coverage, and the slab's size wasn't varied for this case."], "doubts": ["Some of these results are doubtful; see the notes after them."], "reacting_bonds": {"site_and_mechanism": "at an NH₂ bonded to one Hf, with the proton brought to an NH₂ bonded to one Si (as the search began, since a pair that it drew together doesn't meet on the path)", "bonds_to_form": ["Si169–N160"], "bonds_to_break": ["N160–H162", "Si169–Cl174"], "pairs_that_the_search_drew_together": ["H162–Cl174", "H162–N151"]}, "outcome": "Two saddles were found on the path. The path's largest rise is from the path's start to the products apart.", "values": [{"quantity": "barrier", "definition": "The energy of saddle 2 less that of the path's start. It's the path's largest rise from a minimum to a later saddle.", "eV": {"r²SCAN+rVV10": 0.53, "HSE06-D3(BJ)": 0.53, "rev-vdW-DF2": 0.5, "RPBE": 0.67, "ωB97M-V": 0.57}, "agreement": "The slab's 4 methods with dispersion span 0.07 eV, or 13% of r²SCAN+rVV10's value.", "zero_point_term_to_add_eV": {"r²SCAN+rVV10": -0.05}}, {"quantity": "saddle's energy from the gas", "definition": "The energy of saddle 2 less that of the reactants apart. It's negative where the saddle lies below the gas's level.", "eV": {"r²SCAN+rVV10": -1.27, "HSE06-D3(BJ)": -1.44, "rev-vdW-DF2": -1.09, "RPBE": 0.6, "ωB97M-V": -1.37}, "agreement": "The slab's 4 methods with dispersion agree on the sign, and span 0.35 eV, or 28% of r²SCAN+rVV10's value. RPBE, without dispersion, has the opposite sign to r²SCAN+rVV10.", "zero_point_term_to_add_eV": {"r²SCAN+rVV10": 0.05}}, {"quantity": "reverse barrier", "definition": "The energy of saddle 1 less that of intermediate 1. It's the largest such rise on the way back from the path's end.", "eV": {"r²SCAN+rVV10": 0.04, "HSE06-D3(BJ)": 0.06, "rev-vdW-DF2": 0.04, "RPBE": 0.07, "ωB97M-V": 0.1}, "agreement": "The slab's 4 methods with dispersion span 0.06 eV.", "zero_point_term_to_add_eV": {"r²SCAN+rVV10": -0.08}}, {"quantity": "largest rise", "definition": "Each method's own largest rise from one state to a later one, between the reactants and the products, among the states that it calculated. In r²SCAN+rVV10 it's from the path's start to the products apart.", "eV": {"r²SCAN+rVV10": 1.22, "HSE06-D3(BJ)": 1.23, "rev-vdW-DF2": 1.08, "RPBE": 0.67, "ωB97M-V": 1.2}, "agreement": "The slab's 4 methods with dispersion span 0.15 eV, or 12% of r²SCAN+rVV10's value.", "zero_point_term_to_add_eV": {"r²SCAN+rVV10": -0.21}}, {"quantity": "adsorption energy", "definition": "The energy of the path's start less that of the reactants apart. It's negative where the gas binds. In that state N160–Si169 formed already, though none of the step's bonds has parted. Only places near the reacting sites were searched.", "eV": {"r²SCAN+rVV10": -1.8, "HSE06-D3(BJ)": -1.98, "rev-vdW-DF2": -1.59, "RPBE": -0.07, "ωB97M-V": -1.93}, "agreement": "The slab's 4 methods with dispersion agree on the sign, and span 0.39 eV, or 22% of r²SCAN+rVV10's value. RPBE, without dispersion, has the same sign as r²SCAN+rVV10.", "zero_point_term_to_add_eV": {"r²SCAN+rVV10": 0.09}}, {"quantity": "reaction energy", "definition": "The energy of the products apart less that of the reactants apart. It's negative where the step releases energy. The surface after was relaxed from this path's end, and may not be in its lowest form.", "eV": {"r²SCAN+rVV10": -0.58, "HSE06-D3(BJ)": -0.74, "rev-vdW-DF2": -0.51, "RPBE": 0.23, "ωB97M-V": -0.73}, "agreement": "The slab's 4 methods with dispersion agree on the sign, and span 0.23 eV, or 40% of r²SCAN+rVV10's value. RPBE, without dispersion, has the opposite sign to r²SCAN+rVV10.", "zero_point_term_to_add_eV": {"r²SCAN+rVV10": -0.12}}, {"quantity": "reaction energy to the lowest product found", "definition": "The same equation's energy, to the lowest product of a separate search over sites and conformers, which a learned potential proposed and DFT relaxed. No path to that product was calculated. This case's series take this value. Its route or site, before it relaxed: at an NH₂ on Hf, with the protons on and beside the graft free to move. In it N163 is bonded to H165, H144, Si169 and Hf159; N166 is bonded to H168, H167, Si169 and Hf159; Si169 is bonded to N163, N166, Cl176, Cl175 and Si171.", "eV": {"r²SCAN+rVV10": -1.29, "HSE06-D3(BJ)": -1.47, "rev-vdW-DF2": -1.21, "RPBE": -0.33, "ωB97M-V": -1.43}, "agreement": "The slab's 4 methods with dispersion agree on the sign, and span 0.26 eV, or 20% of r²SCAN+rVV10's value. RPBE, without dispersion, has the same sign as r²SCAN+rVV10."}, {"quantity": "reaction energy before anything leaves", "definition": "The energy of the path's end less that of the reactants apart. At the path's end the acid is split, with its halide on Si171 and its proton on N151, 3.0 Å from the halide.", "eV": {"r²SCAN+rVV10": -1.3, "HSE06-D3(BJ)": -1.48, "rev-vdW-DF2": -1.11, "RPBE": 0.58, "ωB97M-V": -1.37}, "agreement": "The slab's 4 methods with dispersion agree on the sign, and span 0.37 eV, or 28% of r²SCAN+rVV10's value. RPBE, without dispersion, has the opposite sign to r²SCAN+rVV10.", "zero_point_term_to_add_eV": {"r²SCAN+rVV10": 0.05}}, {"quantity": "desorption energy of what leaves", "definition": "The energy of the products apart less that of the path's end. It includes the surface's relaxation afterwards, and no barrier to it was searched for. At the path's end the acid is split, with its halide on Si171 and its proton on N151, 3.0 Å from the halide.", "eV": {"HSE06-D3(BJ)": 0.73, "rev-vdW-DF2": 0.6, "RPBE": -0.35, "ωB97M-V": 0.64}, "zero_point_term_to_add_eV": {"r²SCAN+rVV10": -0.17}}], "rate_constants": {"about": "log₁₀ of rates in s⁻¹ over one saddle at one site, by harmonic transition-state theory. Each takes its method's energies, and r²SCAN+rVV10's quantum vibrations of the atoms that the zero-point terms cover, with those under 50 cm⁻¹ raised to that. The spread is that of the methods with dispersion. It isn't the whole error, since tunnelling, other paths, anharmonic motion and the other atoms' entropy are left out. None is given where a barrier is too low for the theory, or from a molecule that the method binds by under 3kT. They haven't been checked against measurements, and aren't rates of growth or etching.", "tables": [{"of": "From the path's start over saddle 2. The molecule can desorb instead, so this doesn't rank gases by how readily they react. The products lie above this saddle, so the whole step can be far slower.", "rates": [{"celsius": 100, "log10_per_second": {"r²SCAN+rVV10": 5.9, "HSE06-D3(BJ)": 5.9, "rev-vdW-DF2": 6.4, "RPBE": null, "ωB97M-V": 5.5}, "spread_in_decades": 0.9}, {"celsius": 200, "log10_per_second": {"r²SCAN+rVV10": 7.3, "HSE06-D3(BJ)": 7.3, "rev-vdW-DF2": 7.7, "RPBE": null, "ωB97M-V": 7.0}, "spread_in_decades": 0.7}, {"celsius": 300, "log10_per_second": {"r²SCAN+rVV10": 8.2, "HSE06-D3(BJ)": 8.2, "rev-vdW-DF2": 8.5, "RPBE": null, "ωB97M-V": 7.9}, "spread_in_decades": 0.6}, {"celsius": 400, "log10_per_second": {"r²SCAN+rVV10": 8.9, "HSE06-D3(BJ)": 8.9, "rev-vdW-DF2": 9.1, "RPBE": null, "ωB97M-V": 8.6}, "spread_in_decades": 0.5}]}]}, "notes": ["In the search for the lowest product the protons around the graft could move. So its bridging N usually keeps both its H atoms, with a neighbouring group having lost one instead, and the graft can gain a further bond to the surface. The equation shows neither."], "states": {"about": "All of these are r²SCAN+rVV10's, unless a key names another method. An atom's number is its place in the cell, and a bonded neighbour is any atom within about 1.3 times the sum of the covalent radii, which at a saddle can be a mere contact. Energies count from the surface before the step, with any arriving gas far away. An imaginary wavenumber is from DFT's curvature along a direction that the optimiser's model gave, so its size is a lower limit. Stiff vibrations are the harmonic ones above 1300 cm⁻¹, of the atoms around the reacting bonds alone. A slab's gap and edges are those of the whole thin slab at its k-points, surface states and underside included, so they aren't the material's own. Where a molecule has no bound empty level, its LUMO is a state of its box. The dipole is the whole cell's, and is positive where its positive end is on top.", "in_order": [{"state": "the surface before the step", "is": "a minimum", "lengths_Å": {"N160–H162": 1.01, "H162–N151": 3.15}, "stiff_vibrations_per_cm": [1572, 1590, 3257, 3511, 3585, 3599], "bonded_neighbours_Å": {"N151": "H157 1.01, H154 1.02, Si92 1.71", "N160": "H161 1.01, H162 1.01, Hf159 2.10", "H162": "N160 1.01"}, "bader_charges_e": {"N151": -1.63, "N160": -1.3, "H162": 0.33}, "gap_eV": {"r²SCAN+rVV10": 3.63, "HSE06-D3(BJ)": 4.18}, "band_edges_from_the_vacuum_eV": {"r²SCAN+rVV10": {"highest_filled": -4.54, "lowest_empty": -0.9}, "HSE06-D3(BJ)": {"highest_filled": -5.14, "lowest_empty": -0.95}}, "dipole_e_Å": 0.51}, {"state": "the arriving gas", "is": "a molecule of Si₂Cl₆", "lengths_Å": {"Si169–Cl174": 2.03}, "bonded_neighbours_Å": {"Si169": "Cl175 2.03, Cl174 2.03, Cl176 2.03, Si171 2.33", "Cl174": "Si169 2.03"}, "bader_charges_e": {"Si169": 2.27, "Cl174": -0.76}, "homo_lumo_gap_eV": {"r²SCAN+rVV10": 6.07, "HSE06-D3(BJ)": 6.81}}, {"state": "the path's start", "is": "a minimum", "energy_eV": -1.8, "lengths_Å": {"Si169–N160": 1.79, "N160–H162": 1.04, "Si169–Cl174": 2.23, "H162–Cl174": 2.62, "H162–N151": 1.92}, "stiff_vibrations_per_cm": [1544, 1603, 3130, 3346, 3461, 3567], "bonded_neighbours_Å": {"N151": "H157 1.01, H154 1.02, Si92 1.72", "N160": "H161 1.02, H162 1.04, Si169 1.79, Hf159 2.36", "H162": "N160 1.04", "Si169": "N160 1.79, Cl175 2.06, Cl174 2.23, Cl176 2.30, Si171 2.38", "Cl174": "Si169 2.23"}, "bader_charges_e": {"N151": -1.61, "N160": -1.6, "H162": 0.45, "Si169": 2.48, "Cl174": -0.77, "sum over the atoms from the gas": -0.08}, "gap_eV": {"r²SCAN+rVV10": 3.66, "HSE06-D3(BJ)": 4.58}, "dipole_e_Å": -0.52}, {"state": "saddle 1", "is": "a saddle", "energy_eV": -1.43, "lengths_Å": {"Si169–N160": 1.74, "N160–H162": 1.42, "Si169–Cl174": 2.23, "H162–Cl174": 2.87, "H162–N151": 1.22}, "angles_deg": {"H162–N160–Si169": 121, "Cl174–Si169–N160": 95}, "imaginary_wavenumber_per_cm": 706, "stiff_vibrations_per_cm": [1499, 1578, 1678, 3271, 3484, 3500], "bonded_neighbours_Å": {"N151": "H157 1.02, H154 1.03, H162 1.22, Si92 1.79", "N160": "H161 1.02, Si169 1.74, Hf159 2.25", "H162": "N151 1.22", "Si169": "N160 1.74, Cl175 2.08, Cl174 2.23, Cl176 2.43, Si171 2.39", "Cl174": "Si169 2.23"}, "bader_charges_e": {"N151": -1.5, "N160": -1.73, "H162": 0.51, "Si169": 2.46, "Cl174": -0.77}, "gap_eV": {"r²SCAN+rVV10": 3.97, "HSE06-D3(BJ)": 4.87}, "dipole_e_Å": -0.74}, {"state": "intermediate 1", "is": "a minimum", "energy_eV": -1.47, "lengths_Å": {"Si169–N160": 1.72, "N160–H162": 1.76, "Si169–Cl174": 2.23, "H162–Cl174": 2.98, "H162–N151": 1.07}, "stiff_vibrations_per_cm": [1486, 1503, 1654, 2584, 2897, 3500, 3504], "bonded_neighbours_Å": {"N151": "H157 1.02, H154 1.05, H162 1.07, Si92 1.81", "N160": "H161 1.02, Si169 1.72, Hf159 2.18", "H162": "N151 1.07", "Si169": "N160 1.72, Cl175 2.08, Cl174 2.23, Cl176 2.47, Si171 2.39", "Cl174": "Si169 2.23"}, "bader_charges_e": {"N151": -1.48, "N160": -1.76, "H162": 0.5, "Si169": 2.48, "Cl174": -0.78}, "gap_eV": {"r²SCAN+rVV10": 4.1, "HSE06-D3(BJ)": 4.99}, "dipole_e_Å": -0.86}, {"state": "saddle 2", "is": "a saddle", "energy_eV": -1.27, "lengths_Å": {"Si169–N160": 1.7, "N160–H162": 1.87, "Si169–Cl174": 2.83, "H162–Cl174": 2.93, "H162–N151": 1.05}, "angles_deg": {"H162–N160–Si169": 126, "Cl174–Si169–N160": 86}, "imaginary_wavenumber_per_cm": 75, "stiff_vibrations_per_cm": [1494, 1509, 1638, 2600, 2957, 3464, 3468], "bonded_neighbours_Å": {"N151": "H157 1.02, H162 1.05, H154 1.07, Si92 1.80", "N160": "H161 1.02, Si169 1.70, Hf159 2.17", "H162": "N151 1.05", "Si169": "N160 1.70, Cl175 2.06, Cl176 2.17, Si171 2.36", "Cl174": "Si171 2.67"}, "bader_charges_e": {"N151": -1.49, "N160": -1.78, "H162": 0.48, "Si169": 2.31, "Cl174": -0.73}, "gap_eV": {"r²SCAN+rVV10": 4.11, "HSE06-D3(BJ)": 5.04}, "dipole_e_Å": -1.06, "other_bonds_since_the_reactants": "Si171–Cl174 formed"}, {"state": "the path's end", "is": "a minimum", "energy_eV": -1.3, "lengths_Å": {"Si169–N160": 1.7, "N160–H162": 1.91, "Si169–Cl174": 3.04, "H162–Cl174": 3.01, "H162–N151": 1.04}, "stiff_vibrations_per_cm": [1479, 1510, 1630, 2449, 3054, 3459, 3470], "bonded_neighbours_Å": {"N151": "H157 1.02, H162 1.04, H154 1.08, Si92 1.80", "N160": "H161 1.02, Si169 1.70, Hf159 2.17", "H162": "N151 1.04", "Si169": "N160 1.70, Cl175 2.07, Cl176 2.14, Si171 2.37", "Cl174": "Si171 2.41"}, "bader_charges_e": {"N151": -1.49, "N160": -1.78, "H162": 0.47, "Si169": 2.21, "Cl174": -0.75}, "gap_eV": {"r²SCAN+rVV10": 4.13, "HSE06-D3(BJ)": 5.05}, "dipole_e_Å": -1.16, "other_bonds_since_the_reactants": "Si171–Cl174 formed"}, {"state": "the surface after the step", "is": "a minimum", "lengths_Å": {"Si169–N160": 1.65}, "stiff_vibrations_per_cm": [1551, 3358, 3425, 3588], "bonded_neighbours_Å": {"N151": "H157 1.01, H154 1.02, Si92 1.72", "N160": "H161 1.02, Si169 1.65, Hf159 2.17", "Si169": "N160 1.65, Cl175 2.06, Cl176 2.09, Si171 2.36"}, "bader_charges_e": {"N151": -1.62, "N160": -1.84, "Si169": 2.73}, "gap_eV": {"r²SCAN+rVV10": 3.49, "HSE06-D3(BJ)": 4.34}, "band_edges_from_the_vacuum_eV": {"r²SCAN+rVV10": {"highest_filled": -5.28, "lowest_empty": -1.79}, "HSE06-D3(BJ)": {"highest_filled": -5.89, "lowest_empty": -1.54}}, "dipole_e_Å": -0.1}, {"state": "the leaving gas", "is": "a molecule of HCl", "lengths_Å": {"H162–Cl174": 1.28}, "stiff_vibrations_per_cm": [2968], "bonded_neighbours_Å": {"H162": "Cl174 1.28", "Cl174": "H162 1.28"}, "bader_charges_e": {"H162": 0.29, "Cl174": -0.29}, "homo_lumo_gap_eV": {"r²SCAN+rVV10": 7.77, "HSE06-D3(BJ)": 8.29}}]}, "structures": {"about": "Positions in Å of the reacting groups and the atoms that hold them, with the vacuum along +z. The slab is periodic in its plane, so two bonded atoms may be printed a cell apart. The minima and saddles are r²SCAN+rVV10's.", "the path's start": "Si92 7.72 1.40 13.03; N151 6.81 1.50 14.49; H154 7.29 1.05 15.27; H157 6.49 2.42 14.74; Hf159 6.22 -1.88 15.16; N160 4.68 -0.16 15.61; H161 3.95 -0.20 14.90; H162 5.32 0.60 15.30; Si169 3.94 0.15 17.20; Cl170 2.43 3.59 17.22; Si171 2.25 1.65 17.96; Cl172 0.28 1.20 17.55; Cl173 2.42 1.77 19.99; Cl174 5.36 1.82 17.63; Cl175 4.65 -1.08 18.70; Cl176 2.29 -1.36 16.64", "saddle 1": "Si92 7.73 1.37 12.98; N151 6.79 1.51 14.50; H154 7.41 1.23 15.27; H157 6.46 2.46 14.64; Hf159 6.27 -1.82 15.17; N160 4.89 -0.06 15.41; H161 4.16 -0.17 14.72; H162 5.85 0.82 14.84; Si169 4.17 0.29 16.96; Cl170 2.57 3.68 17.17; Si171 2.48 1.71 17.87; Cl172 0.48 1.27 17.59; Cl173 2.78 1.78 19.88; Cl174 5.57 1.96 17.46; Cl175 4.82 -0.99 18.45; Cl176 2.36 -1.24 16.46", "saddle 2": "Si92 7.76 1.38 12.96; N151 6.85 1.51 14.51; H154 7.39 0.97 15.26; H157 6.66 2.46 14.83; Hf159 6.22 -1.77 15.17; N160 4.75 -0.19 15.44; H161 4.10 -0.18 14.66; H162 5.94 1.02 14.64; Si169 3.90 0.07 16.89; Cl170 2.51 3.80 16.97; Si171 2.91 1.96 17.90; Cl172 0.88 1.39 18.13; Cl173 3.47 2.26 19.83; Cl174 5.44 2.42 17.17; Cl175 4.90 -0.85 18.44; Cl176 2.22 -1.29 16.65", "the path's end": "Si92 7.76 1.38 12.96; N151 6.86 1.51 14.51; H154 7.38 0.94 15.27; H157 6.69 2.47 14.83; Hf159 6.22 -1.78 15.17; N160 4.75 -0.22 15.46; H161 4.13 -0.13 14.65; H162 5.94 1.04 14.63; Si169 3.85 0.00 16.88; Cl170 2.50 3.86 16.94; Si171 3.14 2.05 17.85; Cl172 1.09 1.44 18.18; Cl173 3.66 2.33 19.81; Cl174 5.37 2.63 17.13; Cl175 4.91 -0.92 18.41; Cl176 2.17 -1.30 16.65"}, "notes_on_the_results": {"doubts": ["The prepared surface is metastable. A lowest product may gain by that same move.", "Off the path, the search met a minimum at -2.21 eV in r²SCAN+rVV10, in which bonds have already changed (N160–H162 parted). So there may be an easier way, and no value counts from it.", "At the path's end what is to leave is still bonded to an overfull atom (Si171–Cl174). No sound way on from there was found, so a higher saddle may follow.", "This path's product lies 0.7 eV above the lowest that was found in r²SCAN+rVV10, so the rise to it is this path's alone, and the step's may be far lower."]}, "run_times": ["search for the lowest product with the learned potential PET-MAD and D3(BJ), 5 runs (164 to 176 atoms): 511 to 1,324 s each on 16 vCPUs (AMD EPYC, Intel Xeon).", "first guesses at the step's saddles with the learned potential PET-MAD and D3(BJ), 5 runs (164 to 176 atoms): 559 to 1,203 s each on 16 vCPUs (AMD EPYC).", "relaxations with a learned potential, and not DFT, 6 runs (162 to 176 atoms): 26 to 67 s each on one shared H100.", "checks of the proposed structures with the learned potential PET-MAD and D3(BJ), 6 runs (164 to 176 atoms): 43 to 1,270 s each on 8 vCPUs (AMD EPYC, Intel Xeon).", "r²SCAN+rVV10 relaxation in our DFT code, with the learned potential PET-MAD choosing the steps, 29 runs (159 to 176 atoms): 32 to 323 s each on 16 vCPUs (AMD EPYC, Intel Xeon).", "r²SCAN+rVV10 single point in our DFT code, with a search for lower electronic states, 34 runs (159 to 176 atoms): 38 to 577 s each on 16 vCPUs (AMD EPYC, AMD EPYC 9755, Intel Xeon, Intel Xeon 6975P-C).", "r²SCAN+rVV10 relaxation of a molecule in our DFT code, with the learned potential PET-MAD choosing the steps, 4 runs (2 to 8 atoms): 14 to 22 s each on 8 vCPUs (AMD EPYC, Intel Xeon).", "r²SCAN+rVV10 single point of a molecule in our DFT code, with a search for lower electronic states, 4 runs (2 to 8 atoms): 14 to 29 s each on 8 vCPUs (AMD EPYC, Intel Xeon).", "search for the step's paths with the learned potential PET-MAD and D3(BJ) (176 atoms): 18,154 s on 16 vCPUs (AMD EPYC).", "searches for saddles and their ends with a learned potential, and not DFT, 3 runs (176 atoms): 17 to 661 s each on one shared H100.", "turning groups about their bonds, with no energies: 3 s on 4 vCPUs (AMD EPYC).", "r²SCAN+rVV10 search for saddles and their ends in our DFT code, with the learned potential PET-MAD choosing the steps, 2 runs (176 atoms): 571 to 2,337 s each on 16 vCPUs (AMD EPYC, Intel Xeon).", "relaxations with the learned potential PET-MAD and D3(BJ) (174 atoms): 225 s on 16 vCPUs (Intel Xeon).", "rev-vdW-DF2 single point in our DFT code, with a search for lower electronic states, 4 runs (168 to 176 atoms): 40 to 141 s each on 16 vCPUs (AMD EPYC, Intel Xeon).", "RPBE single point in our DFT code, with a search for lower electronic states, 4 runs (168 to 176 atoms): 29 to 76 s each on 16 vCPUs (AMD EPYC, Intel Xeon).", "HSE06-D3(BJ) single point in our DFT code, with a search for lower electronic states, 3 runs (174 to 176 atoms): 16 to 20 s each on one H100.", "ωB97M-V single point in our DFT code, with a search for lower electronic states, 3 runs (174 to 176 atoms): 32 to 52 s each on one H100.", "rev-vdW-DF2 single point of a molecule in our DFT code, with a search for lower electronic states, 2 runs (2 to 8 atoms): 17 to 37 s each on 8 vCPUs (AMD EPYC, Intel Xeon).", "RPBE single point of a molecule in our DFT code, with a search for lower electronic states, 2 runs (2 to 8 atoms): 11 to 12 s each on 8 vCPUs (AMD EPYC).", "HSE06-D3(BJ) single point of a molecule in our DFT code, with a search for lower electronic states (8 atoms): 14 s on one H200.", "ωB97M-V single point of a molecule in our DFT code, with a search for lower electronic states (8 atoms): 13 s on one H200.", "HSE06-D3(BJ) single point of a molecule in our DFT code, with a search for lower electronic states (2 atoms): 37 s on 8 vCPUs (Intel Xeon).", "ωB97M-V single point of a molecule in our DFT code, with a search for lower electronic states (2 atoms): 46 s on 8 vCPUs (AMD EPYC).", "HSE06-D3(BJ) single point in our DFT code, with a search for lower electronic states (168 atoms): 537 s on 16 vCPUs (Intel Xeon).", "ωB97M-V single point in our DFT code, with a search for lower electronic states (168 atoms): 1,852 s on 16 vCPUs (Intel Xeon).", "rev-vdW-DF2 single points on 5 structures in our DFT code, with a search for lower electronic states (176 atoms): 434 s on 16 vCPUs (Intel Xeon).", "RPBE single points on 5 structures in our DFT code, with a search for lower electronic states (176 atoms): 180 s on 16 vCPUs (AMD EPYC).", "HSE06-D3(BJ) single points on 5 structures in our DFT code, with a search for lower electronic states (176 atoms): 2,044 s on 16 vCPUs (Intel Xeon).", "ωB97M-V single points on 5 structures in our DFT code, with a search for lower electronic states (176 atoms): 8,274 s on 16 vCPUs (Intel Xeon).", "r²SCAN+rVV10 force constants by finite differences in our DFT code, 8 runs (168 to 176 atoms): 474 to 2,071 s each on 16 vCPUs (AMD EPYC, Intel Xeon).", "r²SCAN+rVV10 force constants by finite differences in our DFT code, 2 runs (2 to 8 atoms): 44 to 207 s each on 8 vCPUs (AMD EPYC)."]}